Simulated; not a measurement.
{"formula": "ZnTe", "space_group": "P6_3mc", "property": "point defect", "of": {"defect": "Sb on Te's site", "site": ["Te", "2b", "1/3", "2/3", 0.4687]}, "method": {"name": "r²SCAN+rVV10 supercell at one k-point, searched from several starting structures in PBEsol, corrected for its size, and set against HSE06's band edges", "program": "VASP 6.6.1, with our DFT code for the band edges and the permittivity, and pydefect 0.10.1 for the correction", "known_error": "Twenty-four acceptors' levels were 0.26 eV from measured ones on average, and mostly too deep; formation energies were 0.5 eV off for Schottky and Frenkel pairs, nearly all in halides, and a like calculation of neutral oxygen vacancies was 0.8 eV off."}, "notes": ["The remaining notes are on the crystal's structure and ground state.", "A crystal with this formula and space group has been made, but this one began from another, predicted structure, and needn't have the same arrangement of atoms.", "The gap in r²SCAN+rVV10 is typically 20 to 30% too narrow, by our tests.", "With spin–orbit coupling a gap in r²SCAN+rVV10 is usually too narrow, so it needn't be nearer the real one than the gap without."], "caution": "Some of these results are doubtful; see the notes after them.", "structure": {"cell": {"a": 4.297, "c": 28.127}, "sites": [["Zn", "2a", 0, 0, 0], ["Zn", "2b", "1/3", "2/3", 0.1248], ["Zn", "2b", "1/3", "2/3", 0.3752], ["Zn", "2b", "1/3", "2/3", 0.7499], ["Te", "2a", 0, 0, 0.0936], ["Te", "2b", "1/3", "2/3", 0.2184], ["Te", "2b", "1/3", "2/3", 0.4687], ["Te", "2b", "1/3", "2/3", 0.8438]], "relaxed_in": "r²SCAN+rVV10", "starting_structure": "a guess, made by putting other elements into another crystal's structure, and relaxing or resizing it with learned potentials"}, "values": {"host_band_gap_eV": 2.33, "stable_charges": [0, -1], "transition_levels": [{"charges": "0/-1", "above_valence_band_eV": 0.47, "below_conduction_band_eV": 1.86}], "formation_energy_with_fermi_level_at_valence_band_top_eV": {"+1": 1.15, "0": 0.79, "-1": 1.25}, "formation_energy_with_fermi_level_in_mid_gap_eV": 0.09, "growth_for_these_energies": {"favours_the_defect": "most", "chemical_potentials_from_elements_at_0_K_eV": {"Sb": -0.06, "Te": -1.01}, "in_equilibrium_with": ["solid ZnSb from the Materials Project"]}, "unpaired_electrons": {"0": 1, "-1": 0}, "capture_of_a_carrier": {"charge_before": 0, "captures": "electron", "zero_phonon_line_eV": 1.86, "relaxation_energy_eV": 0.13, "mean_phonon_energy_meV": 22, "huang_rhys_factor": 5.7, "classical_barrier_to_nonradiative_capture_eV": 6.02, "emission_peak_if_radiative_eV": 1.74, "emission_width_at_300_K_eV": 0.19}}, "ground_state": {"method": "r²SCAN+rVV10", "program": "our DFT code", "energy_above_hull_meV_per_atom": 0, "magnetic_order": "none"}, "notes_on_the_results": {"notes": ["Charges from +1 to −1 were calculated, in a supercell of 112 atoms whose images lie 11.4 Å apart. There, at one mean-value k-point, away from Γ, VASP relaxed ten defect structures with PBEsol, and then, with r²SCAN+rVV10, the best at each charge that the defect held. A relaxation stops, often at its first step in the second functional, once it is predicted to gain under 4 meV more in the first or 8 meV in the second, and that gain is counted. One that runs out of steps may have up to 50 meV left. The size correction (after Kumagai and Oba) uses a static permittivity of 10.2 to 10.3 by axis. Of three sites it is on the one that is lowest at a charge of −1, by 0.01 and 0.01 eV in PBEsol. Its other charges were started only there, and on another site its levels may differ. Of the four sites that Te has, only three were calculated.", "Aligned by the mean electrostatic potential, HSE06's valence-band top lies 0.26 eV below r²SCAN+rVV10's, and its conduction-band bottom 0.22 eV above r²SCAN+rVV10's, whose gap is 1.85 eV with the supercell's settings. These values leave out spin–orbit coupling, which narrows the ground state's gap by 0.27 eV. Unless it is said below, a deep level stays put while those edges move, so its depth changes by that edge's shift.", "No positive state was found to be stable in the gap (though the crossing (+1/0) lies only 0.37 eV inside the valence band).", "At a charge of −1, it has 4 Zn at 2.55 Å, where Te had 4 Zn at 2.63 Å. At a charge of 0, with one unpaired electron and 37% of the atoms' spin on one Sb and two Te, it has 4 Zn at 2.55 to 2.61 Å, where Te had 4 Zn at 2.63 Å.", "At a charge of 0 the defect can capture an electron from the conduction-band bottom, which frees 1.86 eV. The atoms then move, by 2.1 amu^½ Å in mass-weighted distance, and give 0.13 eV to phonons, so the emission peaks at 1.74 eV. Of that relaxation, 0.02 eV is the correction for the cell's size, mostly for the ions' polarisation beyond it. The motion and its forces are only those within the cell. By the forces that set off that motion, the phonons' mean energy is 22 meV, and so the Huang–Rhys factor is 5.7. That makes the band 0.12 eV wide at half its height in the cold, and 0.19 eV at 300 K. The two states' parabolas cross 6.0 eV up, which is the classical barrier to capture without light. Any error in HSE06's gap passes into these energies. Stiff modes rule the phonons' mean energy, so the Huang–Rhys factor is a lower bound. In our tests in GaN, this method's emission peaks were 0.15 to 0.9 eV too low.", "These further numbers aren't settled. At a charge of 0 the search for a trapped hole found one that is bound by 0.51 eV, but only 24% of it lies on its leading atom. The distortion that traps the hole costs 0.23 eV, so that its light would peak at 1.59 eV.", "With the Fermi level less than 1.08 eV below the conduction-band bottom its energy is below zero, so it would form until it had pushed the Fermi level back.", "At a charge of +1, where it isn't stable, the last carriers may be the band's own, which only so small a cell holds near the defect. Only the nearest neighbours are listed, so longer bonds may be left out.", "Another form of this crystal is 1 meV per atom lower, so this one may be unstable to a distortion that this supercell can't hold."]}, "run_times": {"this_property": ["Our DFT code, r²SCAN single point, 2 runs (16 atoms): 14 s (27 k-points) and 42 s (162 k-points) on 4 vCPUs (AMD EPYC).", "Our DFT code, r²SCAN single point with band energies (16 atoms, 27 k-points, bands at 32 k-points): 18 s on 16 vCPUs (AMD EPYC).", "Our DFT code, r²SCAN single point with band energies (16 atoms, 27 k-points, bands at 3 k-points): 12 s on 4 vCPUs (AMD EPYC).", "Our DFT code, HSE06 single point with band energies (16 atoms, 27 k-points, bands at 1 k-point): 2.3 min on 16 vCPUs (Intel Xeon).", "Our DFT code, r²SCAN single point with band energies (16 atoms, 49 k-points, bands at 4 k-points): 15 s on 4 vCPUs (Intel Xeon).", "Our DFT code, r²SCAN DFPT Γ-point phonons, permittivity and Born charges with their ground state (16 atoms, 49 k-points, 200-point k-mesh for the density and further k-points of its own for the field's response): 2.6 min on 16 vCPUs (Intel Xeon).", "pydefect, finite-size charge corrections, 17 runs: 2 to 7 s each on 4 vCPUs (AMD EPYC), summing to 57 s.", "Its runs, timed or not, include those on the perfect crystal, and any on an element, but not those behind its hull of competing phases."]}}